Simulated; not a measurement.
{"formula": "La6Sb3P2Se", "space_group": "C2/m", "property": "electric field gradients and quadrupole couplings", "method": {"name": "r²SCAN+rVV10", "program": "dft", "known_error": "In our tests on 74 crystals, 83 quadrupole couplings of various elements lay typically 10% from the measured ones, and within 25% four times in five, though small ones can be far off."}, "notes": ["The gradients are for atoms at rest. Vzz is the tensor's principal value of largest size. A coupling is the size of eQVzz/h, for the isotope's tabulated quadrupole moment Q (Stone, IAEA, INDC(NDS)-0833, 2021). A site's number counts its element's sites in the structure's order.", "Spin–orbit coupling is left out, which can move the gradients at and beside Sb. In our tests it moved some heavy elements' by next to nothing, and Bi's in Bi₂Se₃ by over half."], "caution": "Some of these results are doubtful; see the notes after them.", "values": {"sites": {"La1": {"Vzz_1e21_V_per_m2": 4.6, "asymmetry": 0.16, "isotope": "139La", "quadrupole_coupling_size_MHz": 22.9, "highest_NQR_line_MHz": 4.9}, "La2": {"Vzz_1e21_V_per_m2": 0.94, "asymmetry": 0.23, "isotope": "139La", "quadrupole_coupling_size_MHz": 4.7, "highest_NQR_line_MHz": 1.0}, "La3": {"Vzz_1e21_V_per_m2": -4.91, "asymmetry": 0.21, "isotope": "139La", "quadrupole_coupling_size_MHz": 24.4, "highest_NQR_line_MHz": 5.21}, "Sb1": {"Vzz_1e21_V_per_m2": -1.71, "asymmetry": 0.85, "Vzz_axis": "along b", "isotope": "121Sb", "quadrupole_coupling_size_MHz": 22.4, "highest_NQR_line_MHz": 6.07}, "Sb2": {"Vzz_1e21_V_per_m2": -1.3, "asymmetry": 0.73, "Vzz_axis": "at 28° to its shortest bond (to La)", "isotope": "121Sb", "quadrupole_coupling_size_MHz": 17.0, "highest_NQR_line_MHz": 4.71}, "P": {"Vzz_1e21_V_per_m2": -0.41, "asymmetry": 0.05}, "Se": {"Vzz_1e21_V_per_m2": -1.91, "asymmetry": 0.21}}}, "structure": {"cell": {"a": 19.401, "b": 4.443, "c": 8.914, "beta": 103.4}, "sites": [["La", "4i", 0.1666, 0, 0.5981], ["La", "4i", 0.1715, 0, 0.0725], ["La", "4i", 0.4938, 0, 0.2509], ["Sb", "2a", 0, 0, 0], ["Sb", "4i", 0.3358, 0, 0.6663], ["P", "4i", 0.3335, 0, 0.1675], ["Se", "2c", 0, 0, 0.5]], "relaxed_in": "r²SCAN+rVV10", "starting_structure": "a calculated one from the Alexandria database"}, "ground_state": {"method": "r²SCAN+rVV10", "program": "dft", "energy_above_hull_meV_per_atom": 32, "magnetic_order": "none"}, "notes_on_the_results": {"notes": ["By Löwdin's projections, Sb1's p orbital along the axis of Vzz holds 1.29 electrons, and the two across it 1.29 each on average; Sb2's p orbital along the axis of Vzz holds 1.30 electrons, and the two across it 1.30 each on average. These counts move charge from anions to cations, so they compare only between sites with like neighbours, and to about 0.03 electron. In our tests an imbalance of under 0.2 electron followed the gradient poorly.", "At La1, La2, La3, P and Se, a coarser mesh of k-points may change the gradient by up to a quarter, or by 0.04 × 10²¹ V/m² where it is small.", "Where the asymmetry is near 1, Vzz's sign and axis say little."]}, "run_times": {"this_property": ["r²SCAN+rVV10 single point with electric field gradients, 2 runs (12 atoms): 23 s (270 k-points) and 47 s (525 k-points) on 16 vCPUs (AMD EPYC).", "r²SCAN+rVV10 single point (12 atoms, 270 k-points): 32 s on 16 vCPUs (AMD EPYC).", "Together these used 27 vCPU-minutes."]}}